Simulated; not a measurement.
{"formula": "BaAu2ZnIn", "space_group": "I-4m2", "property": "plasma frequency and Fermi velocity", "method": {"name": "r²SCAN", "program": "The DFT code and BoltzTraP2 26.3.1", "known_error": "In our tests on 28 metals, its plasma frequencies missed the measured ones by 13% in the median and were mostly too high, most of all in the magnets Fe and FeSn, at 1.7 and 2.6 times the measured."}, "notes": ["BoltzTraP2 interpolated the bands from 387 irreducible k-points. The sums over the Fermi surface are at 300 K, without spin–orbit coupling. The plasma frequency is Drude's, unscreened. All electrons are taken to have one mean free path λ, which isn't calculated. Correlations that make electrons heavier are left out."], "values": {"plasma_frequency_eV": 5.09, "rms_fermi_velocity_1e5_m_per_s": 7.01, "resistivity_times_mean_free_path_1e-16_ohm_m2": 14.6, "lowest_plasma_frequency_eV": 3.91, "highest_plasma_frequency_eV": 5.59, "resistivity_times_mean_free_path_along_best_axis_1e-16_ohm_m2": 12.1, "resistivity_times_mean_free_path_along_worst_axis_1e-16_ohm_m2": 24.8}, "structure": {"cell": {"a": 4.54, "c": 11.975}, "sites": [["Ba", "2a", 0, 0, 0], ["Au", "4e", 0, 0, 0.3801], ["Zn", "2c", 0, 0.5, 0.25], ["In", "2d", 0, 0.5, 0.75]], "relaxed_in": "r²SCAN", "starting_structure": "a calculated one from the Alexandria database"}, "ground_state": {"method": "r²SCAN", "program": "dft", "energy_above_hull_meV_per_atom": 32, "magnetic_order": "none"}, "notes_on_the_results": {"notes": ["The plasma frequency is 5.59 eV in the ab plane and 3.91 along c, with a root mean square of 5.09. On their own k-mesh, these sums have 0.50 states per eV and atom at the Fermi level.", "The resistivity times λ is 12.1 × 10⁻¹⁶ Ω m² in the ab plane and 24.8 along c, with a harmonic mean of 14.6."]}, "run_times": {"this_property": ["r²SCAN single point with band energies, 4 runs (5 atoms, 400 k-points): from 19 s (bands at 65 k-points) to 45 s (bands at 320 k-points) on 4 vCPUs (AMD EPYC), summing to 2.0 min.", "r²SCAN single point with band energies (5 atoms, 400 k-points, bands at 387 k-points): 14 s on 16 vCPUs (AMD EPYC).", "BoltzTraP2, band interpolation and Boltzmann transport, 3 runs (5 atoms, 5 bands): from 8 s (65 irreducible k-points) to 14 s (387 irreducible k-points) on 4 vCPUs (AMD EPYC), summing to 31 s.", "Together these used 14 vCPU-minutes."]}}